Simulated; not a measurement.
{"formula": "Mn2FeSi", "space_group": "F-43m", "property": "surface energy and work function", "of": {"face": "(1 0 0)", "terminations": ["MnFe, with MnSi at 1.41 Å beneath it as cut", "MnSi, with MnFe at 1.41 Å beneath it as cut"]}, "method": {"name": "r²SCAN on a slab", "program": "dft", "known_error": "In our r²SCAN tests on four faces of Fe and Ni, work functions were 0.25 to 1.0 eV too low, and Fe's mean surface energy matched measurement; other magnets' are untested."}, "notes": ["Those differ slightly, which adds to the error of any difference between the runs, and can by itself fail a check.", "The slab was started in the crystal's magnetic order, and no other was tried at the face.", "The surface stress is rough: in our test on one face of a metal, it went from 0.8 to 1.9 N/m with the mesh and the thickness.", "The moments are sizes, for each element's outermost atoms, however deep those lie. Each is within a sphere whose radius is about 0.4 of its atom's shortest bond, so a change in that bond at the face changes the value by that alone.", "The cut breaks 25.0 Mn–Fe (2.45 to 2.83 Å), 25.0 Mn–Si (2.45 to 2.83 Å), 12.5 Fe–Si (2.45 Å) and 12.5 Mn–Mn (2.45 Å) bonds per nm², for the two new faces together.", "The slab's two sides differ, so its energy and stress are their means, and any pair of numbers is in the order of the terminations.", "The slab is bare and stoichiometric. A learned potential (PET-OMat) chose its cut and starting positions, from which r²SCAN relaxed it, with its middle held. A reconstruction may have been missed, and no other thickness was tried.", "The remaining notes are on the crystal's structure and ground state.", "r²SCAN puts the magnetic metals Cr, Fe and Co too low in energy beside many of their compounds, so one that has been made can seem unstable, most of all where that element is among its competing phases.", "r²SCAN can give a metal moments that are too large, or that the real one lacks, and can choose the wrong order."], "caution": "The crystal's structure or ground state is in some doubt; see the notes after the results.", "structure": {"cell": {"a": 5.653}, "sites": [["Mn", "4a", 0, 0, 0], ["Mn", "4c", 0.25, 0.25, 0.25], ["Fe", "4b", 0.5, 0.5, 0.5], ["Si", "4d", 0.75, 0.75, 0.75]], "relaxed_in": "r²SCAN", "starting_structure": "a calculated one from the Open Quantum Materials Database", "slab": {"atoms": 16, "thickness_A": 11.3, "surface_cell": {"a": 4.0, "b": 4.0, "gamma": 90.0}}}, "values": {"mean_surface_energy_J_per_m2": 2.13, "work_function_eV": [4.16, 3.8], "mean_tensile_surface_stress_averaged_over_directions_N_per_m": 3.2, "outer_atoms_move_out_from_slab_middle_A": [{"Mn": 0.41, "Fe": 0.2}, {"Mn": 0.26, "Si": -0.03}], "moment_within_spheres_of_topmost_atoms_μB": [{"Mn": 4.2, "Fe": 2.75}, {"Mn": 3.93, "Fe": 1.19}], "their_moment_within_spheres_in_the_crystal_μB": [{"Mn": 2.07, "Fe": 1.11}, {"Mn": 2.96, "Fe": 1.11}]}, "ground_state": {"method": "r²SCAN", "program": "dft", "energy_above_hull_meV_per_atom": 53, "magnetic_order": "ferrimagnetic"}, "notes_on_the_results": {"notes": ["The remaining notes are on the crystal's structure and ground state.", "Learned potentials relaxed some other structures of this formula and put them higher, and DFT didn't calculate them, so one may still be lower."]}, "run_times": {"this_property": ["The learned potential PET-OMat, first guess at the structure, which DFT may not use (4 atoms): 8 s on 4 vCPUs (Intel Xeon).", "The learned potential PET-OMat, screening and relaxations of candidate slabs, 3 runs (at most 96 atoms): from 20 s (1 face) to 56 s (7 faces) on 16 vCPUs, summing to 99 s.", "r²SCAN relaxation in a fixed cell, 2 runs (spin-polarised, cell with vacuum, 5 steps): 65 s (16 atoms, 100 k-points) and 77 s (24 atoms, 70 k-points) on 16 vCPUs.", "r²SCAN single point (24 atoms, 140 k-points, spin-polarised, cell with vacuum): 1.9 min on 16 vCPUs (AMD EPYC).", "r²SCAN single point, 3 runs (spin-polarised): from 57 s (4 atoms, 3,920 k-points) to 3.0 min (16 atoms, 196 k-points, cell with vacuum) on 4 vCPUs, summing to 5.0 min.", "r²SCAN single point (4 atoms, 4,620 k-points, spin-polarised): 6.6 min on 4 vCPUs (Intel Xeon 6975P-C).", "r²SCAN relaxation in a fixed cell (16 atoms, 100 k-points, spin-polarised, cell with vacuum, 5 steps): 36 s on 16 vCPUs (Intel Xeon).", "r²SCAN single point (16 atoms, 196 k-points, spin-polarised, cell with vacuum): 33 s on 16 vCPUs (Intel Xeon).", "Together these used 2.7 vCPU-hours.", "These runs were for 3 cuts of its faces together."]}}